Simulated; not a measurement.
{"formula": "ZrNbMoIr", "space_group": "F-43m", "property": "orbital make-up of the electronic states", "method": {"name": "r²SCAN, with Löwdin's projections of the states", "program": "our DFT code", "known_error": "In our tests on 61 crystals, our DFT code and VASP agreed within 0.05 eV on a centre and 1 point on a share nine times in ten, but another choice of orbitals often changes a share by 10 to 60% of itself, and typically moves a centre by 0.1 eV, or by 0.3 for an early metal's d and 0.7 for a metal's p."}, "notes": ["Our DFT code projects the states on free atoms' orbitals, made orthogonal by Löwdin's method, and our own script averages over energy, so counts and shares are approximate.", "A shell's centre is the mean energy of the middle 80% of its filled states, over all its element's atoms, and its marks are the means around their 10% and 90% points. Its count includes its share of the bonds, so a formally empty shell has one too.", "Energies are from the Fermi level, and states are counted down to −12 eV, or −17 for Zr 4d, Nb 4d and Mo 4d. A shell may have gaps between its marks, so its centre is a mean and needn't be a level. Weight in a distant band can pull a mark far out, and the centre too.", "Densities of states are of both spins, and are converged to about 5%, except beside narrow peaks and in dips. Those at the Fermi level are averaged over about 0.1 eV, so beside a steep edge they take in its tail.", "The rest of the states lies in shells that aren't named, such as most elements' outer s, or in no orbital, as between the atoms. Most metals' empty p shells aren't projected on, so their neighbours' counts and shares take in part of that weight.", "These states are calculated without spin–orbit coupling, which would split Ir 5d."], "values": {"filled_shells": {"Zr 4d": {"electrons_per_atom": 3.0, "centre_eV": -3.03, "lower_mark_eV": -5.2, "upper_mark_eV": -1.2}, "Nb 4d": {"electrons_per_atom": 4.1, "centre_eV": -2.97, "lower_mark_eV": -5.0, "upper_mark_eV": -1.2}, "Mo 4d": {"electrons_per_atom": 5.5, "centre_eV": -2.19, "lower_mark_eV": -4.7, "upper_mark_eV": -1.0}, "Ir 5d": {"electrons_per_atom": 7.8, "centre_eV": -3.92, "lower_mark_eV": -4.9, "upper_mark_eV": -1.8}}, "states_at_the_fermi_level_per_eV_per_atom": 0.32, "mean_states_per_eV_per_atom_in_ranges_from_the_fermi_level": {"−1.5 to 0 eV": 0.63, "−0.3 to 0 eV": 0.17, "0 to 0.3 eV": 0.62, "0 to 1.5 eV": 0.98}, "shares_at_the_fermi_level_percent": {"Nb 4d": 28, "Mo 4d": 19, "Ir 5d": 19, "Zr 4d": 16, "the rest": 17}, "states_at_the_fermi_level_per_eV_per_atom_of_its_element": {"Zr 4d": 0.21, "Nb 4d": 0.36, "Mo 4d": 0.25, "Ir 5d": 0.25}}, "structure": {"cell": {"a": 6.487}, "sites": [["Zr", "4a", 0, 0, 0], ["Nb", "4b", 0.5, 0.5, 0.5], ["Mo", "4c", 0.25, 0.25, 0.25], ["Ir", "4d", 0.75, 0.75, 0.75]], "relaxed_in": "r²SCAN", "starting_structure": "a calculated one from the Alexandria database"}, "ground_state": {"method": "r²SCAN", "program": "our DFT code", "energy_above_hull_meV_per_atom": 62, "magnetic_order": "none"}, "notes_on_the_results": {"notes": ["Within 1.5 eV of the Fermi level the density of states, per eV and atom and averaged over about 0.1 eV, is highest (1.37) at +0.75 eV. Within 1.5 eV of the Fermi level it is lowest (0.15) at −0.20 eV.", "The remaining notes are on the crystal's structure and ground state.", "Spin–orbit coupling takes the ground state's density of states at the Fermi level from 0.32 to 0.26 per eV per atom."]}, "run_times": {"this_property": ["Our DFT code, r²SCAN single point with density of states (4 atoms, 10×10×10 k-mesh, 18×18×18 k-mesh for the density of states): 25 s on 4 vCPUs (Intel Xeon)."]}}